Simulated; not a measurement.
{"formula": "SrLa14Y", "space_group": "P4/mmm", "property": "electric field gradients and quadrupole couplings", "method": {"name": "r²SCAN", "program": "dft", "known_error": "In our tests on 74 crystals, none a known magnet or with a U, 83 quadrupole couplings lay typically 10% from the measured ones, but small ones can be far off, and in four salts with nearly degenerate d orbitals Fe's Mössbauer splittings were mostly 1.6 to 3 times too large."}, "notes": ["The gradients are for atoms at rest. Vzz is the tensor's principal value of largest size. A coupling is the size of eQVzz/h, for the isotope's tabulated quadrupole moment Q (Stone, IAEA, INDC(NDS)-0833, 2021). A site's number counts its element's sites in the structure's order.", "The gradients are those of the magnetic state, whose order, uneven filling of the orbitals or slight distortion can give a site a gradient or an asymmetry that the structure's symmetry forbids. Where it makes a site's atoms differ, the largest is given. An NQR line leaves out the hyperfine field of that order, which would split it.", "The remaining notes are on the crystal's structure and ground state.", "r²SCAN can give a metal moments that are too large, or that the real one lacks, and can choose the wrong order."], "caution": "Some of these results are doubtful; see the notes after them.", "structure": {"cell": {"a": 7.641, "c": 10.685}, "sites": [["Sr", "1a", 0, 0, 0], ["La", "1b", 0, 0, 0.5], ["La", "1d", 0.5, 0.5, 0.5], ["La", "2e", 0, 0.5, 0.5], ["La", "2f", 0, 0.5, 0], ["La", "8r", 0.2583, 0.2583, 0.257], ["Y", "1c", 0.5, 0.5, 0]], "relaxed_in": "r²SCAN", "starting_structure": "a calculated one from the Alexandria database"}, "values": {"sites": {"Sr": {"Vzz_1e21_V_per_m2": -0.67, "asymmetry": 0.0, "isotope": "87Sr", "quadrupole_coupling_size_MHz": 4.94, "highest_NQR_line_MHz": 0.823}, "La1": {"Vzz_1e21_V_per_m2": 3.44, "asymmetry": 0.0, "Vzz_axis": "along c", "isotope": "139La", "quadrupole_coupling_size_MHz": 17.2, "highest_NQR_line_MHz": 3.68}, "La2": {"Vzz_1e21_V_per_m2": 2.6, "asymmetry": 0.0, "Vzz_axis": "along c", "isotope": "139La", "quadrupole_coupling_size_MHz": 13.0, "highest_NQR_line_MHz": 2.78}, "La3": {"Vzz_1e21_V_per_m2": 2.32, "asymmetry": 0.17, "Vzz_axis": "along c", "isotope": "139La", "quadrupole_coupling_size_MHz": 11.6, "highest_NQR_line_MHz": 2.47}, "La4": {"Vzz_1e21_V_per_m2": -5.24, "asymmetry": 0.64, "Vzz_axis": "at right angles to c (towards a neighbouring Y)", "isotope": "139La", "quadrupole_coupling_size_MHz": 26.1, "highest_NQR_line_MHz": 5.35}, "La5": {"Vzz_1e21_V_per_m2": -1.61, "asymmetry": 0.06, "Vzz_axis": "towards a neighbouring La", "isotope": "139La", "quadrupole_coupling_size_MHz": 8.0, "highest_NQR_line_MHz": 1.71}, "Y": {"Vzz_1e21_V_per_m2": -0.9, "asymmetry": 0.0}}}, "ground_state": {"method": "r²SCAN", "program": "dft", "energy_above_hull_meV_per_atom": 19, "magnetic_order": "antiferromagnetic"}, "notes_on_the_results": {"notes": ["At Sr and Y, a coarser mesh of k-points may change the gradient by up to a quarter, or by 0.04 × 10²¹ V/m² where it is small."]}, "run_times": {"this_property": ["r²SCAN single point with electric field gradients, 2 runs (32 atoms, spin-polarised): 1.9 min (50 k-points) and 2.5 min (100 k-points) on 16 vCPUs (AMD EPYC)."]}}